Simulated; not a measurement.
{"formula": "Pr3Ni6Si2", "space_group": "Im-3m", "property": "relaxed structure and formation energy", "method": {"name": "r²SCAN", "program": "our DFT code", "known_error": "On compounds of trivalent lanthanides with 4f in the core in our tests, it missed measured volumes by 1.5% and five formation enthalpies by 0.1 eV per atom on average. Its competing phases and elements may have used any of our builds. Put on one zero, their energies agreed within 0.13 meV per atom in nine of ten, but about one magnetic run in fifty ended in another state."}, "notes": ["A learned potential took the relaxation's first steps, and DFT finished it. No distortion of lower symmetry was looked for, except any that an order of spins or orbitals brings, so the crystal may be unstable against one.", "The hull is built from a list of measured and predicted phases of these elements, in the same method. Most of those were relaxed by a learned potential and then loosely by DFT, which in a few left the potential's cell as it was.", "The states at the Fermi level are averaged over about 0.1 eV.", "The formation energy is relative to double hcp Pr, ferromagnetic fcc Ni and diamond Si.", "Our list of phases has no other structure of this formula, so none was compared.", "Pr is calculated as trivalent, with its 4f electrons held in the core, so their moment and levels are left out. Its PAW file is pslibrary's, regenerated with an added f projector that was set by agreement with VASP.", "Holding 4f in the core leaves false steps in formation energy from one lanthanide to the next. The energy above the hull mostly cancels these steps. A frozen 4f shell overstates the lanthanides' contraction."], "values": {"formation_energy_eV_per_atom": -0.478, "energy_above_hull_meV_per_atom": 55, "band_gap_eV": 0.0, "states_at_fermi_level_per_eV_per_atom": 0.42, "unenhanced_sommerfeld_coefficient_mJ_per_K2_per_mol_of_atoms": 0.99, "density_g_per_cm3": 7.72, "volume_Å3_per_atom": 16.24, "magnetic_order_without_4f_moments": "none", "dimensions_of_bonding": 3, "is_polar": false, "nearest_neighbours_Å": {"Ni–Si": 2.45, "Pr–Ni": 2.88}, "neighbours": {"Pr": "8 Ni (4 at 2.88 and 4 at 2.96 Å), 4 Si at 3.18 Å and 4 Pr at 3.63 Å", "Ni": "2 Si at 2.45 Å, 6 Ni (4 at 2.58 and 2 at 3.06 Å) and 4 Pr (2 at 2.88 and 2 at 2.96 Å)", "Si": "6 Ni at 2.45 Å and 6 Pr at 3.18 Å [icosahedron]"}, "lowest_mixture_of_other_formulas": [{"formula": "PrNi2Si", "space_group": "R-3m", "share_of_atoms": 0.727, "formation_energy_eV_per_atom": -0.639, "structure_is_by_analogy": true}, {"formula": "PrNi2", "space_group": "P6/mmm", "share_of_atoms": 0.273, "formation_energy_eV_per_atom": -0.248, "structure_is_from": "Alexandria"}], "energy_above_that_mixture_meV_per_atom": 55}, "structure": {"cell": {"a": 8.94}, "sites": [["Pr", "12e", 0.2868, 0, 0], ["Ni", "24h", 0, 0.3289, 0.3289], ["Si", "8c", 0.25, 0.25, 0.25]], "relaxed_in": "r²SCAN", "before_relaxation": {"source": "a calculated one from the Materials Project", "space_group": "Im-3m", "cell": {"a": 8.948}, "sites": [["Pr", "12e", 0.2834, 0, 0], ["Ni", "24h", 0, 0.3307, 0.3307], ["Si", "8c", 0.25, 0.25, 0.25]]}}, "notes_on_the_results": {"notes": ["The relaxed crystal is itself among the listed phases, one from the Materials Project, and the Materials Project or the COD lists a sample in its space group.", "No lower state came from starting with parallel or opposed spins."]}, "run_times": {"relaxation_and_ground_state": ["The learned potential PET-OMat, first guess at the structure, which DFT may not use (22 atoms): 7 s on 4 vCPUs (Intel Xeon).", "Our DFT code, r²SCAN single point, 9 runs: from 10 s (22 atoms, 5×5×5 k-mesh, light settings) to 1.7 min (44 atoms, 54 k-points, spin-polarised, light settings) on 4 vCPUs, summing to 4.6 min.", "Our DFT code, r²SCAN single point, 3 runs (spin-polarised, light settings): from 7 s to 36 s (both of those: 22 atoms, 5×5×5 k-mesh) on 16 vCPUs, summing to 73 s.", "Our DFT code, r²SCAN single point (22 atoms, 5×5×5 k-mesh, spin-polarised, light settings): 4 s on one H100 GPU.", "Our DFT code, r²SCAN relaxation (22 atoms, 5×5×5 k-mesh, 5 steps): 4 s on one H100 GPU.", "Our DFT code, r²SCAN single point with band energies (22 atoms, 5×5×5 k-mesh, bands at 47 k-points): 63 s on 4 vCPUs (AMD EPYC 7R32).", "Together these used 43 vCPU-minutes and 8 s of an H100."]}}